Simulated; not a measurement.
{"formula": "C12H11CdN5O6", "space_group": "P-1", "property": "refractive index and optical absorption", "method": {"name": "r²SCAN+rVV10 by independent particles, moved to HSE06's gap, without excitons, local fields, phonons or spin–orbit coupling", "program": "dft", "known_error": "In our tests on three crystals of molecules or rare-gas atoms the refractive index was 6 to 9% too high, partly because their relaxed cells are denser than the measured ones."}, "notes": ["Local fields, which are strong in a molecule or a molecular ion, would lower the index most along its bonds, and can halve the birefringence, though they hardly changed a carbonate's.", "The nitrate ion also absorbs light near 4.1 eV, by an excitation within the ion, which a band gap leaves out (in water at 303 nm: Holliman et al., 2017, Sci. Rep. 7, 11105).", "The onsets rest on HSE06's gap, which is too narrow in such crystals, and leave out excitons, which lower a real edge and so take back much of that error, or reverse it. In our two tests, that gap lay 0.3 and 0.4 eV above the measured edge of absorption.", "Coordinates of k are in the reciprocal axes of the conventional cell.", "The remaining notes are on the crystal's structure and ground state.", "In a crystal of molecules, the gap in r²SCAN+rVV10 was typically 35 to 45% narrower than by G₀W₀ in our tests."], "caution": "Some of these results are doubtful; see the notes after them.", "structure": {"cell": {"a": 7.63, "b": 8.079, "c": 12.829, "alpha": 79.28, "beta": 77.9, "gamma": 68.95}, "sites": [["Cd", "2i", 0.1585, 0.1846, 0.2418], ["C", "2i", 0.0761, 0.4114, 0.7943], ["C", "2i", 0.1734, 0.6502, 0.4309], ["C", "2i", 0.1766, 0.7936, 0.3531], ["C", "2i", 0.1864, 0.2356, 0.7825], ["C", "2i", 0.1861, 0.5091, 0.6204], ["C", "2i", 0.1906, 0.659, 0.5356], ["C", "2i", 0.2164, 0.8113, 0.5568], ["C", "2i", 0.2217, 0.9469, 0.4739], ["C", "2i", 0.2982, 0.1965, 0.6839], ["C", "2i", 0.2975, 0.3349, 0.6016], ["C", "2i", 0.4351, 0.3149, 0.9473], ["C", "2i", 0.4612, 0.8492, 0.0975], ["O", "2i", 0.0222, 0.2803, 0.07], ["O", "2i", 0.0756, 0.9029, 0.8056], ["O", "2i", 0.1811, 0.8322, 0.9583], ["O", "2i", 0.3462, 0.3778, 0.1835], ["O", "2i", 0.3726, 0.2377, 0.3441], ["O", "2i", 0.4721, 0.5774, 0.7226], ["N", "2i", 0.0803, 0.818, 0.8999], ["N", "2i", 0.0752, 0.5464, 0.7153], ["N", "2i", 0.1991, 0.9402, 0.3742], ["N", "2i", 0.3802, 0.9809, 0.1343], ["N", "2i", 0.4187, 0.3474, 0.2682], ["H", "2i", 0.0146, 0.5544, 0.1304], ["H", "2i", 0.1584, 0.7931, 0.2716], ["H", "2i", 0.1545, 0.534, 0.4106], ["H", "2i", 0.1822, 0.132, 0.8489], ["H", "2i", 0.2351, 0.8221, 0.6363], ["H", "2i", 0.2422, 0.0669, 0.4872], ["H", "2i", 0.2907, 0.3168, 0.9807], ["H", "2i", 0.3835, 0.3108, 0.5236], ["H", "2i", 0.386, 0.06, 0.672], ["H", "2i", 0.432, 0.4265, 0.884], ["H", "2i", 0.5054, 0.3235, 0.0108]], "relaxed_in": "r²SCAN+rVV10", "starting_structure": "a measured one from the Crystallography Open Database"}, "values": {"refractive_index_at_long_wavelengths": 1.72, "electronic_permittivity": 2.97, "refractive_index_at_589_nm": 1.76, "refractive_index_at_589_nm_by_polarisation": {"perpendicular to the bc plane": 1.6, "at 35° from c": 1.78, "at 46° from b": 1.88}, "birefringence_at_long_wavelengths": 0.244, "birefringence_at_589_nm": 0.272, "abbe_number": 30, "onset_of_direct_absorption_at_1_per_μm_eV": 4.49, "onset_above_band_gap_eV": 0.02, "onset_of_direct_absorption_at_10_per_μm_eV": 5.19, "direct_absorption_at_589_nm_per_μm": 0, "efficiency_of_an_ideal_solar_cell_0.5_μm_thick_by_direct_absorption_percent": 0.0}, "ground_state": {"method": "r²SCAN+rVV10", "program": "dft", "energy_above_hull_meV_per_atom": 439, "magnetic_order": "none"}, "notes_on_the_results": {"notes": ["Every transition is moved up by 1.32 eV, which makes the least direct gap 4.48 eV, as in HSE06. That is also its band gap, to within 0.02 eV.", "The transition across r²SCAN+rVV10's least direct gap, at a point near k = (0.56, 0.27, 0.11), is forbidden or nearly so: its Kane energy 2|p|²/m is under 0.01 eV. The first transition at that point whose mean Kane energy is 1 eV or more lies 0.74 eV higher.", "Some polarisation reaches 1 per μm at 4.48 eV, but from 4.94 to 5.15 eV none does, and only at 5.25 eV do they all. The first polarisation lies at 52° from b and the last at 12° from a, 76° apart. In between, the strongest absorption falls back to 0.00 per μm, at 5.07 eV.", "Up to 11 eV, the mean ε₂, smoothed by 0.1 eV, has peaks of 3.2 at 5.3 eV, 6.4 at 7.0 eV and 2.1 at 9.9 eV.", "A weaker band lies below the main absorption, and the onset at 1 per μm may be either's."]}, "run_times": {"this_property": ["HSE06 single point with band energies (70 atoms, 12 k-points, bands at 8 k-points): 68 s on 32 vCPUs (Intel Xeon).", "r²SCAN+rVV10 single point with independent-particle optics (70 atoms, 32 k-points, 16-point k-mesh for the optics, 312 bands, k·p interpolation between the k-points): 86 s on 16 vCPUs (Intel Xeon).", "r²SCAN+rVV10 single point with independent-particle optics (70 atoms, 32 k-points, 1 k-point for the optics, 99 empty bands): 67 s on 16 vCPUs (Intel Xeon).", "Together these used 77 vCPU-minutes."]}}